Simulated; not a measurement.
{"formula": "C12H32N2O9", "space_group": "C2", "property": "effective masses", "method": {"name": "r²SCAN+rVV10 without spin–orbit coupling or phonons, as the bare bands' conductivity masses, averaged over each edge's carriers at 300 K", "program": "The DFT code and BoltzTraP2 26.3.1"}, "notes": ["A carrier's mass is the harmonic mean over directions.", "The distance to the next band is the least at one k-point, among the states within 0.1 eV of the edge.", "A density-of-states mass gives the effective density of states at 300 K, and can lie under the conductivity mass where a band isn't parabolic.", "Values are capped at 50 mₑ. A heavier mass is only rough, and the interpolation's noise can make it far too light.", "Coordinates of k are in the reciprocal axes of the conventional cell.", "The remaining notes are on the crystal's structure and ground state.", "In a crystal of molecules, the gap in r²SCAN+rVV10 was typically 35 to 45% narrower than by G₀W₀ in our tests."], "structure": {"cell": {"a": 10.014, "b": 7.235, "c": 11.828, "beta": 92.53}, "sites": [["C", "4c", 0.0771, 0, 0.3308], ["C", "4c", 0.1068, 0.5224, 0.8462], ["C", "4c", 0.1836, 0.4337, 0.497], ["C", "4c", 0.186, 0.3873, 0.6227], ["C", "4c", 0.2248, 0.018, 0.3056], ["C", "4c", 0.2459, 0.9981, 0.1783], ["H", "4c", 0.0152, 0.0888, 0.2751], ["H", "4c", 0.0389, 0.1365, 0.9469], ["H", "4c", 0.0421, 0.8576, 0.3202], ["H", "4c", 0.0602, 0.0406, 0.4178], ["H", "4c", 0.0837, 0.3945, 0.6514], ["H", "4c", 0.1001, 0.7871, 0.1438], ["H", "4c", 0.109, 0.4158, 0.0992], ["H", "4c", 0.1179, 0.3404, 0.4482], ["H", "4c", 0.1466, 0.5743, 0.4824], ["H", "4c", 0.159, 0.8558, 0.8197], ["H", "4c", 0.1881, 0.1038, 0.1323], ["H", "4c", 0.2116, 0.8216, 0.0455], ["H", "4c", 0.2175, 0.9245, 0.5381], ["H", "4c", 0.2189, 0.2441, 0.6364], ["H", "4c", 0.2437, 0.66, 0.6749], ["H", "4c", 0.2561, 0.7091, 0.1636], ["O", "2a", 0, 0.052, 0], ["O", "4c", 0.0409, 0.3805, 0.8692], ["O", "4c", 0.0608, 0.684, 0.8375], ["O", "4c", 0.2035, 0.4366, 0.0758], ["O", "4c", 0.2252, 0.9596, 0.8155], ["N", "4c", 0.1996, 0.8178, 0.1315]], "relaxed_in": "r²SCAN+rVV10", "starting_structure": "a measured one from the Crystallography Open Database"}, "values": {"electron_mass_mₑ": 4.1, "electron_masses_by_direction_mₑ": {"at 17° from c": 2.6, "at 17° from the normal to the bc plane": 4.0, "along b": 10}, "electron_density_of_states_mass_mₑ": 3.9, "effective_density_of_conduction_states_at_300_K_per_cm3": 1.9e+20, "conduction_bottom_at": "zone-boundary point k = (0, 0, 0.5)", "distance_to_the_next_conduction_band_eV": 0.14, "hole_mass_mₑ": 16, "hole_masses_by_direction_mₑ": {"along a": 8.3, "along b": 15, "normal to the ab plane": "over 50"}, "hole_density_of_states_mass_mₑ": 10, "effective_density_of_valence_states_at_300_K_per_cm3": 8.4e+20, "valence_top_at": "zone-boundary point k = (1, 0, 0)", "distance_to_the_next_valence_band_eV": 0.05}, "ground_state": {"method": "r²SCAN+rVV10", "program": "dft", "energy_above_hull_meV_per_atom": 180, "magnetic_order": "none"}, "notes_on_the_results": {"notes": ["Holes, whose edge lies at the zone-boundary point k = (1, 0, 0): 8.35 mₑ along a, 14.7 along b and 1100 normal to the ab plane, with a harmonic mean of 15.9. Their density-of-states mass, with all bands and valleys, is 10.4 mₑ. At the edge's own wavevector, the next band lies 0.06 eV lower. Among the states within 0.1 eV of the edge, that vertical distance falls to about 0.05 eV.", "The remaining notes are on the crystal's structure and ground state.", "Its volume ends 6% smaller than in the measured structure from which it began. The calculation leaves out thermal and zero-point expansion."], "on_the_method": {"known_error": "We have no test on crystals of molecules or on bands as narrow as its electrons' and holes', whose masses depend strongly on the functional, and whose real carriers often hop as small polarons."}}, "run_times": {"this_property": ["r²SCAN+rVV10 single point with band energies, 5 runs (55 atoms, 24 k-points): from 11 s (bands at 5 k-points) to 77 s (bands at 320 k-points) on 16 vCPUs, summing to 3.5 min.", "BoltzTraP2, band interpolation and Boltzmann transport (55 atoms, 7 bands, 205 irreducible k-points): 4 s on 4 vCPUs (AMD EPYC).", "Together these used 55 vCPU-minutes."]}}